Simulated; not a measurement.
{"formula": "TlSe", "space_group": "I4/mcm", "property": "effective masses", "method": {"name": "r²SCAN+rVV10 without spin–orbit coupling or phonons, as the bare bands' conductivity masses, averaged over each edge's carriers at 300 K", "program": "The DFT code and BoltzTraP2 26.3.1"}, "notes": ["A carrier's mass is the harmonic mean over directions.", "The distance to the next band is the least at one k-point, among the states within 0.1 eV of the edge.", "Spin–orbit coupling on its heavy atoms can change the masses markedly.", "Coordinates of k are in the reciprocal axes of the conventional cell."], "caution": "Some of these results are doubtful; see the notes after them.", "structure": {"cell": {"a": 8.022, "c": 7.028}, "sites": [["Tl", "4a", 0, 0, 0.25], ["Tl", "4b", 0, 0.5, 0.25], ["Se", "8h", 0.1802, 0.6802, 0]], "relaxed_in": "r²SCAN+rVV10", "starting_structure": "a measured one from the Crystallography Open Database"}, "values": {"electron_mass_mₑ": 0.23, "electron_masses_by_direction_mₑ": {"in the ab plane": 0.27, "along c": 0.18}, "electron_density_of_states_mass_mₑ": 0.58, "effective_density_of_conduction_states_at_300_K_per_cm3": 1.1e+19, "conduction_bottom_at": "near k = (0.5, 0.5, 0.26)", "distance_to_the_next_conduction_band_eV": 1.36, "hole_mass_mₑ": 0.44, "hole_masses_by_direction_mₑ": {"in the ab plane": 0.35, "along c": 0.99}, "hole_density_of_states_mass_mₑ": 0.48, "effective_density_of_valence_states_at_300_K_per_cm3": 8.4e+18, "valence_top_at": "zone-boundary point k = (1, 0, 0)", "distance_to_the_next_valence_band_eV": 1.03}, "measured": ["Measured: electron mass 0.3 m_e (tetragonal, density-of-states).", "Measured: electron mass 0.3 m_e (conductivity and Hall effect).", "Measured: hole mass 0.6 m_e (conductivity and Hall effect).", "Measured: hole mass 0.6 m_e (tetragonal, density-of-states)."], "ground_state": {"method": "r²SCAN+rVV10", "program": "dft", "energy_above_hull_meV_per_atom": 0, "magnetic_order": "none"}, "notes_on_the_results": {"notes": ["The gap of these bands, 0.14 eV, is well under HSE06's with spin–orbit coupling, 0.44, so a light band's mass is probably too light.", "The remaining notes are on the crystal's structure and ground state.", "Learned potentials relaxed some other structures of this formula and put them higher, and DFT didn't calculate them, so one may still be lower.", "In r²SCAN+rVV10, a gap as narrow as this crystal's is often half the real one, or less."], "on_the_method": {"known_error": "These bands' gap is far from HSE06's, which our tests don't cover, and a light band's mass can then be off by a factor of two or more."}}, "run_times": {"this_property": ["r²SCAN+rVV10 single point with band energies (8 atoms, 5×5×5 k-mesh, bands at 30 k-points): 16 s on 4 vCPUs (AMD EPYC).", "r²SCAN+rVV10 single point with band energies, 5 runs (8 atoms, 5×5×5 k-mesh): from 9 s (bands at 137 k-points) to 16 s (bands at 320 k-points) on 16 vCPUs (AMD EPYC), summing to 56 s.", "BoltzTraP2, band interpolation and Boltzmann transport (8 atoms, 2 bands, 622 irreducible k-points): 20 s on 4 vCPUs (AMD EPYC).", "Together these used 17 vCPU-minutes."]}}